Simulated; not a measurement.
{"formula": "Ba2Mg12Ag7", "space_group": "P-6", "property": "plasma frequency and Fermi velocity", "method": {"name": "r²SCAN", "program": "The DFT code and BoltzTraP2 26.3.1", "known_error": "In our tests on 28 metals, its plasma frequencies missed the measured ones by 13% in the median and were mostly too high, most of all in the magnets Fe and FeSn, at 1.7 and 2.6 times the measured."}, "notes": ["BoltzTraP2 interpolated the bands from 980 irreducible k-points. The sums over the Fermi surface are at 300 K, without spin–orbit coupling. The plasma frequency is Drude's, unscreened. All electrons are taken to have one mean free path λ, which isn't calculated. Correlations that make electrons heavier are left out."], "structure": {"cell": {"a": 10.903, "c": 4.698}, "sites": [["Ba", "1a", 0, 0, 0], ["Ba", "1d", "1/3", "2/3", 0.5], ["Mg", "3j", 0.1452, 0.3857, 0], ["Mg", "3j", 0.3858, 0.1771, 0], ["Mg", "3k", 0.0162, 0.7311, 0.5], ["Mg", "3k", 0.5546, 0.1391, 0.5], ["Ag", "1e", "2/3", "1/3", 0], ["Ag", "3j", 0.0215, 0.5626, 0], ["Ag", "3k", 0.2553, 0.0099, 0.5]], "relaxed_in": "r²SCAN", "starting_structure": "a calculated one from the Alexandria database"}, "values": {"plasma_frequency_eV": 3.77, "rms_fermi_velocity_1e5_m_per_s": 5.71, "resistivity_times_mean_free_path_1e-16_ohm_m2": 21.7, "lowest_plasma_frequency_eV": 3.11, "highest_plasma_frequency_eV": 4.82, "resistivity_times_mean_free_path_along_best_axis_1e-16_ohm_m2": 13.6, "resistivity_times_mean_free_path_along_worst_axis_1e-16_ohm_m2": 30.8}, "ground_state": {"method": "r²SCAN", "program": "dft", "energy_above_hull_meV_per_atom": 34, "magnetic_order": "none"}, "notes_on_the_results": {"notes": ["The plasma frequency is 3.11 eV in the ab plane and 4.82 along c, with a root mean square of 3.77. On their own k-mesh, these sums have 0.38 states per eV and atom at the Fermi level.", "The resistivity times λ is 30.8 × 10⁻¹⁶ Ω m² in the ab plane and 13.6 along c, with a harmonic mean of 21.7."]}, "run_times": {"this_property": ["r²SCAN single point with band energies, 10 runs (21 atoms, 144 k-points): from 37 s (bands at 30 k-points) to 3.8 min (bands at 320 k-points) on 16 vCPUs, summing to 18 min.", "BoltzTraP2, band interpolation and Boltzmann transport, 5 runs (21 atoms, 12 bands): from 3 s (30 irreducible k-points) to 9 s (980 irreducible k-points) on 4 vCPUs (AMD EPYC), summing to 26 s.", "Together these used 5.0 vCPU-hours."]}}